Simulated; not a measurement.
{"formula": "Sr2Co(CO3)F5", "space_group": "P2_1/c", "property": "magnetic ground state among collinear orders", "method": {"name": "r²SCAN+U (U = 2.3 eV on Co)", "program": "dft", "known_error": "On oxides and halides with a U in our tests, it told rightly whether a magnet has a net moment or is an antiferromagnet in 158 of 184, missed measured ordered moments by 0.3 μB on average, and gave an order to 10 of 11 that really have none. Its competing phases and elements may have used any of our builds. Put on one zero, their energies agreed within 0.13 meV per atom in nine of ten, but about one magnetic run in fifty ended in another state."}, "notes": ["In a compound of low-spin Fe, Co or Ni without moments, the gap in r²SCAN+U can be too wide as well as too narrow."], "values": {"magnetic_order": "none", "kind_of_order_is_decided_in_this_method": true, "net_moment_μB_per_formula_unit": 0.0}, "structure": {"cell": {"a": 5.471, "b": 8.708, "c": 13.425, "beta": 105.57}, "sites": [["Sr", "4e", 0.1917, 0.1089, 0.4028], ["Sr", "4e", 0.1916, 0.6387, 0.4118], ["Co", "4e", 0.2983, 0.6308, 0.6667], ["C", "4e", 0.3312, 0.126, 0.6426], ["O", "4e", 0.0957, 0.1211, 0.5908], ["O", "4e", 0.3788, 0.1319, 0.7422], ["O", "4e", 0.5037, 0.1251, 0.5945], ["F", "4e", 0.0197, 0.1298, 0.9332], ["F", "4e", 0.1773, 0.0294, 0.228], ["F", "4e", 0.1676, 0.7208, 0.2349], ["F", "4e", 0.3868, 0.7158, 0.0873], ["F", "4e", 0.4094, 0.009, 0.0853]], "relaxed_in": "r²SCAN+U (U = 2.3 eV on Co)", "starting_structure": "a calculated one from the Alexandria database"}, "ground_state": {"method": "r²SCAN+U", "program": "dft", "energy_above_hull_meV_per_atom": 37}, "notes_on_the_results": {"notes": ["This is the lowest state found from six collinear starts. With the two compared states relaxed and with the full k-points, this state lies 18.3 meV per Co below parallel spins. Of the final runs with clear moments, the lowest is antiferromagnetic, with moments of up to 3.1 μB, and lies 16.0 meV per Co above the ground state.", "A run that starts from free atoms' orbitals, with high parallel spins, ends instead in another insulating state with moments of 3.1 μB. That lies 29 meV per atom above the lowest state that a search of the orbitals finds, with both on a starting guess that a learned potential had relaxed and DFT hadn't."]}}